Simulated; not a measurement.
{"formula": "Rb2K2BeAs2", "space_group": "R-3m", "property": "effective masses", "method": {"name": "r²SCAN+rVV10 without spin–orbit coupling or phonons, as the bare bands' conductivity masses, averaged over each edge's carriers at 300 K", "program": "The DFT code and BoltzTraP2 26.3.1", "known_error": "In our tests against HSE06 with spin–orbit coupling, r²SCAN's mean masses were 8% off for the electrons of 12 semiconductors and 13% off for the holes of nine, which were mostly too light."}, "notes": ["A carrier's mass is the harmonic mean over directions.", "The distance to the next band is the least at one k-point, among the states within 0.1 eV of the edge.", "Coordinates of k are in the reciprocal axes of the conventional cell.", "The remaining notes are on the crystal's structure and ground state.", "The gap in r²SCAN+rVV10 is typically 20 to 30% too narrow, by our tests."], "structure": {"cell": {"a": 5.701, "c": 26.713}, "sites": [["Rb", "6c", 0, 0, 0.2079], ["K", "6c", 0, 0, 0.373], ["Be", "3a", 0, 0, 0], ["As", "6c", 0, 0, 0.0774]], "relaxed_in": "r²SCAN+rVV10", "starting_structure": "a calculated one from the Open Quantum Materials Database"}, "values": {"electron_mass_mₑ": 0.29, "electron_masses_by_direction_mₑ": {"in the ab plane": 0.29, "along c": 0.3}, "electron_density_of_states_mass_mₑ": 0.29, "effective_density_of_conduction_states_at_300_K_per_cm3": 3.9e+18, "conduction_bottom_at": "Γ", "distance_to_the_next_conduction_band_eV": 1.79, "hole_mass_mₑ": 2.7, "hole_masses_by_direction_mₑ": {"in the ab plane": 2.6, "along c": 2.9}, "hole_density_of_states_mass_mₑ": 6.3, "effective_density_of_valence_states_at_300_K_per_cm3": 4e+20, "valence_top_at": "zone-boundary point k = (0.5, 0, 0.5)", "distance_to_the_next_valence_band_eV": 0.0}, "ground_state": {"method": "r²SCAN+rVV10", "program": "dft", "energy_above_hull_meV_per_atom": 2, "magnetic_order": "none"}, "run_times": {"this_property": ["r²SCAN+rVV10 single point with band energies, 2 runs (7 atoms, 32 k-points): 8 s (bands at 32 k-points) and 12 s (bands at 31 k-points) on 4 vCPUs (Intel Xeon).", "r²SCAN+rVV10 single point with band energies, 4 runs (7 atoms, 32 k-points): from 6 s (bands at 203 k-points) to 11 s (bands at 320 k-points) on 16 vCPUs (Intel Xeon), summing to 35 s.", "BoltzTraP2, band interpolation and Boltzmann transport (7 atoms, 3 bands, 397 irreducible k-points): 14 s on 4 vCPUs (AMD EPYC).", "Together these used 12 vCPU-minutes."]}}